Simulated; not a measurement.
{"formula": "Ba2SrPt4Sb3", "space_group": "P-4m2", "property": "electric field gradients and quadrupole couplings", "method": {"name": "r²SCAN+rVV10", "program": "dft", "known_error": "These runs use's own PAW data, which differ from the ground state's."}, "notes": ["The gradients are for atoms at rest. Vzz is the tensor's principal value of largest size. A coupling is the size of eQVzz/h, for the isotope's tabulated quadrupole moment Q (Stone, IAEA, INDC(NDS)-0833, 2021). A site's number counts its element's sites in the structure's order.", "Spin–orbit coupling is left out, which can move the gradients at and beside Pt and Sb. In our tests it moved some heavy elements' by next to nothing, and Bi's in Bi₂Se₃ by over half."], "caution": "Some of these results are doubtful; see the notes after them.", "structure": {"cell": {"a": 4.763, "c": 11.065}, "sites": [["Ba", "2g", 0, 0.5, 0.2688], ["Sr", "1a", 0, 0, 0], ["Pt", "1c", 0.5, 0.5, 0.5], ["Pt", "1d", 0, 0, 0.5], ["Pt", "2g", 0, 0.5, 0.8526], ["Sb", "1b", 0.5, 0.5, 0], ["Sb", "2g", 0, 0.5, 0.6155]], "relaxed_in": "r²SCAN+rVV10", "starting_structure": "a calculated one from the Alexandria database"}, "values": {"sites": {"Ba": {"Vzz_1e21_V_per_m2": -5.48, "asymmetry": 0.76, "isotope": "137Ba", "quadrupole_coupling_size_MHz": 31.2, "highest_NQR_line_MHz": 17.0}, "Sr": {"Vzz_1e21_V_per_m2": 9.33, "asymmetry": 0.0, "isotope": "87Sr", "quadrupole_coupling_size_MHz": 68.8, "highest_NQR_line_MHz": 11.5}, "Pt1": {"Vzz_1e21_V_per_m2": 4.8, "asymmetry": 0.0, "Vzz_axis": "along c"}, "Pt2": {"Vzz_1e21_V_per_m2": -0.56, "asymmetry": 0.0, "Vzz_axis": "along c"}, "Pt3": {"Vzz_1e21_V_per_m2": 45.7, "asymmetry": 0.1, "Vzz_axis": "at right angles to c"}, "Sb1": {"Vzz_1e21_V_per_m2": 11.6, "asymmetry": 0.0, "isotope": "121Sb", "quadrupole_coupling_size_MHz": 152, "highest_NQR_line_MHz": 45.5}, "Sb2": {"Vzz_1e21_V_per_m2": 3.48, "asymmetry": 0.34, "isotope": "121Sb", "quadrupole_coupling_size_MHz": 45.6, "highest_NQR_line_MHz": 13.4}}}, "ground_state": {"method": "r²SCAN+rVV10", "program": "dft", "energy_above_hull_meV_per_atom": 101, "magnetic_order": "none"}, "notes_on_the_results": {"notes": ["At Pt2, a coarser mesh of k-points changes the gradient by 10%.", "By Löwdin's projections in the DFT code, Pt1's d orbitals hold 9.15 electrons, and dxy + dx²−y² − (dxz + dyz)/2 − dz² is −0.01, with z along the axis of Vzz; Pt2's d orbitals hold 9.14 electrons, and dxy + dx²−y² − (dxz + dyz)/2 − dz² is +0.01, with z along the axis of Vzz; Pt3's d orbitals hold 9.17 electrons, and dxy + dx²−y² − (dxz + dyz)/2 − dz² is −0.04, with z along the axis of Vzz. These counts move charge from anions to cations, so they compare only between sites with like neighbours, and to about 0.03 electron. A positive imbalance makes Vzz more positive, but uneven p orbitals, which aren't counted, often outweigh it.", "The gradient at Pt1, Pt2 and Pt3 is what is left of large parts that cancel.", "At Ba, Sr, Sb1 and Sb2, a coarser mesh of k-points may change the gradient by up to a quarter, or by 0.04 × 10²¹ V/m² where it is small.", "We haven't compared a gradient at Pt1, Pt2 and Pt3 with measurement, so the known error doesn't cover it."]}, "run_times": {"this_property": ["r²SCAN+rVV10 single point with electric field gradients (10 atoms, 1,568 k-points): 2.6 min on 4 vCPUs (Intel Xeon).", "r²SCAN+rVV10 single point with electric field gradients on a coarser k-mesh as a check (10 atoms, 726 k-points): 83 s on 4 vCPUs (Intel Xeon).", "r²SCAN+rVV10 single point (10 atoms, 384 k-points): 68 s on 4 vCPUs (Intel Xeon).", "Together these used 20 vCPU-minutes."]}}